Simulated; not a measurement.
{"formula": "TlIrOCl4", "space_group": "C2/m", "property": "band gap", "method": {"name": "HSE06, without phonons or spin–orbit coupling, but for the values that name the coupling", "program": "dft", "known_error": "In our tests HSE06 closed several narrow gaps, of up to 0.3 eV, and an optical one of 0.75 eV. A zero can also be false where the real crystal has a lower symmetry."}, "notes": ["The calculation keeps the crystal's symmetry, so it could miss a gap that needs orbitals or charges to order, or atoms to pair."], "structure": {"cell": {"a": 11.865, "b": 3.696, "c": 7.319, "beta": 109.39}, "sites": [["Tl", "2a", 0, 0, 0], ["Ir", "2d", 0, 0.5, 0.5], ["O", "2c", 0, 0, 0.5], ["Cl", "4i", 0.349, 0, 0.1949], ["Cl", "4i", 0.3591, 0, 0.6594]], "relaxed_in": "r²SCAN+rVV10", "starting_structure": "a calculated one, made by putting other elements into a structure from the Materials Project or the Crystallography Open Database and relaxing it with the learned potential PET-OMat"}, "values": {"band_gap_eV": 0.0, "band_gap_with_spin_orbit_eV": 0.0}, "ground_state": {"method": "r²SCAN+rVV10", "program": "dft", "energy_above_hull_meV_per_atom": 82, "band_gap_eV": 0.0, "band_gap_with_spin_orbit_eV": 0.0, "magnetic_order": "none"}, "notes_on_the_results": {"notes": ["When HSE06 is made self-consistent with spin–orbit coupling, there is still no gap."]}, "run_times": {"this_property": ["HSE06 single point with band energies (7 atoms, 108 k-points, bands at 8 k-points): 16 s on 16 vCPUs (AMD EPYC).", "HSE06 single point (7 atoms, 108 k-points): 12 s on 16 vCPUs (AMD EPYC).", "r²SCAN+SOC single point with band energies (7 atoms, 200 k-points, with a search for the band edges over many further k-points): 31 s on 16 vCPUs (Intel Xeon).", "HSE06+SOC single point with band energies (7 atoms, 108 k-points, bands at 3 k-points): 3.0 min on 16 vCPUs (Intel Xeon).", "r²SCAN single point (7 atoms, 72 k-points): 6 s on 4 vCPUs (Intel Xeon).", "r²SCAN single point (7 atoms, 720 k-points): 13 s on 16 vCPUs (Intel Xeon).", "r²SCAN single point with band energies (7 atoms, 288 k-points, bands at 424 k-points): 10 s on 16 vCPUs (Intel Xeon).", "Together these used 71 vCPU-minutes."]}}